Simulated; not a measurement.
{"formula": "Rb4VS4", "space_group": "P4_2/nmc", "property": "effective masses", "method": {"name": "r²SCAN+rVV10 without spin–orbit coupling or phonons, as the bare bands' conductivity masses, averaged over each edge's carriers at 300 K", "program": "The DFT code and BoltzTraP2 26.3.1"}, "notes": ["A carrier's mass is the harmonic mean over directions.", "The distance to the next band is the least at one k-point, among the states within 0.1 eV of the edge.", "A density-of-states mass is that of one band with both spins which would hold as many carriers.", "The moments are held in their order, which a real crystal may have lost at 300 K. Another order, even of nearly the same energy, can halve or double a heavy mass.", "Values are capped at 50 mₑ. A heavier mass is only rough, and the interpolation's noise can make it far too light.", "The remaining notes are on the crystal's structure and ground state.", "Without a U, the gap in r²SCAN+rVV10 of a compound with moments on an open d shell can be several times too narrow.", "r²SCAN+rVV10 can choose the wrong magnetic order, or give one to a crystal that really has none."], "caution": "Some of these results are doubtful; see the notes after them.", "values": {"electron_mass_mₑ": 8.4, "electron_masses_by_direction_mₑ": {"in the ab plane": 6.0, "along c": "over 50"}, "electron_density_of_states_mass_mₑ": 8.2, "effective_density_of_conduction_states_at_300_K_per_cm3": 5.9e+20, "conduction_bottom_at": "A", "distance_to_the_next_conduction_band_of_its_spin_eV": 0.0, "distance_to_the_conduction_bottom_of_the_other_spin_eV": 0.74, "hole_mass_mₑ": 9.6, "hole_masses_by_direction_mₑ": {"in the ab plane": 9.5, "along c": 9.9}, "hole_density_of_states_mass_mₑ": 4.2, "effective_density_of_valence_states_at_300_K_per_cm3": 2.2e+20, "valence_top_at": "Γ", "distance_to_the_next_valence_band_of_its_spin_eV": 0.0, "distance_to_the_valence_top_of_the_other_spin_eV": 1.56}, "structure": {"origin_choice": 2, "cell": {"a": 9.09, "c": 6.933}, "sites": [["Rb", "8g", 0.25, 0.0286, 0.6014], ["V", "2a", 0.75, 0.25, 0.75], ["S", "8g", 0.25, 0.5441, 0.0759]], "relaxed_in": "r²SCAN+rVV10", "starting_structure": "a calculated one from the Alexandria database"}, "ground_state": {"method": "r²SCAN+rVV10", "program": "dft", "energy_above_hull_meV_per_atom": 0, "magnetic_order": "ferromagnetic", "kind_of_order_is_decided_in_this_method": false}, "notes_on_the_results": {"notes": ["Electrons, whose edge lies at A: 5.95 mₑ in the ab plane and 52 along c, with a harmonic mean of 8.44. Their density-of-states mass, that of one band with both spins which would hold as many carriers as all their valleys do, is 8.16 mₑ. Two bands of one spin meet at the edge, to within 5 meV. The other spin's edge lies about 0.74 eV higher.", "The gap of these bands, 0.41 eV, is well under HSE06's, 2.00, but HSE06 can overstate the gaps of such compounds, so either may be the nearer.", "The real crystal may be a metal, without these band edges.", "The remaining notes are on the crystal's structure and ground state.", "The magnetic order is undecided, since the lowest states are too close to rank with confidence.", "The gap depends on the order: in r²SCAN+rVV10 and on the same k-points, another state, with opposed spins and no net moment, has a gap that is 0.08 eV wider."], "on_the_method": {"known_error": "We have no test on magnets or on bands as narrow as its electrons' and holes', whose masses depend strongly on the functional, and whose real carriers often hop as small polarons."}}, "run_times": {"this_property": ["r²SCAN+rVV10 single point with band energies, 6 runs (18 atoms, 64 k-points, spin-polarised): from 18 s (bands at 1 k-point) to 1.8 min (bands at 320 k-points) on 16 vCPUs (Intel Xeon), summing to 6.4 min.", "BoltzTraP2, band interpolation and Boltzmann transport (18 atoms, 4 bands, 144 irreducible k-points): 3 s on 4 vCPUs (AMD EPYC).", "Together these used 1.7 vCPU-hours."]}}